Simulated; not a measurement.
{"formula": "BaSi4O9", "space_group": "P-6c2", "property": "point defect", "of": {"defect": "P on Si's site", "site": ["Si", "6k", 0.4544, 0.0328, 0.25]}, "method": {"name": "HSE06 supercell at one k-point, with the atoms relaxed from where r²SCAN left them after a search in PBEsol, and corrected for its size, with r²SCAN's changes of energy in a larger supercell of 224 atoms", "program": "VASP 6.6.1, with our DFT code for the band gap and the permittivities, and pydefect 0.10.1 for the correction", "known_error": "Twenty donors' levels were 0.13 eV from measured ones on average, but the eight deeper than 0.1 eV were 0.3 off and the worst 1.2; those tests had no larger supercell and no relaxation in the hybrid."}, "notes": ["Only the nearest neighbours are listed, so longer bonds may be left out. An element's sites are numbered in the order in which the structure lists them.", "The remaining notes are on the crystal's structure and ground state.", "The gap in r²SCAN is typically 20 to 30% too narrow, by our tests."], "caution": "Some of these results are doubtful; see the notes after them.", "structure": {"cell": {"a": 6.511, "c": 9.376}, "sites": [["Ba", "2a", 0, 0, 0], ["Si", "2c", "1/3", "2/3", 0], ["Si", "6k", 0.4544, 0.0328, 0.25], ["O", "6k", 0.4024, 0.2567, 0.25], ["O", "12l", 0.1102, 0.4395, 0.107]], "relaxed_in": "r²SCAN", "starting_structure": "a calculated one from the Materials Project"}, "values": {"host_band_gap_eV": 6.19, "stable_charges": [1, -1], "transition_levels": [{"charges": "+1/-1", "above_valence_band_eV": 4.83, "below_conduction_band_eV": 1.35}]}, "ground_state": {"method": "r²SCAN", "program": "our DFT code", "energy_above_hull_meV_per_atom": 9, "magnetic_order": "none"}, "notes_on_the_results": {"notes": ["Charges from +1 to −1 were calculated, in a supercell of 84 atoms whose images lie 11.3 Å apart. There, at one mean-value k-point, away from Γ, VASP relaxed 22 defect structures with PBEsol, and then, with r²SCAN, the best at each charge that the defect held. A relaxation stops, often at its first step in the second functional, once it is predicted to gain under 4 meV more in the first or 8 meV in the second, and that gain is counted. One that runs out of steps may have up to 50 meV left. The size correction (after Kumagai and Oba) uses a static permittivity of 7.6 to 8.3 by axis. Each of two sites of Si had its own search through the charges. The numbers here are for the site Si2, on which the defect costs least in r²SCAN, to within 0.05 eV, at a charge of −1.", "VASP then relaxed the perfect cell and four of the defect's structures in HSE06, on the same lattice. The perfect cell's atoms moved by up to 0.01 Å, which gained 0.01 eV, and the defect's structures were given the same moves beforehand. The valence-band top is the perfect cell's highest level, moved by r²SCAN's step from its k-point to the true top, and the gap of 6.2 eV is HSE06's by our DFT code.", "With r²SCAN, VASP also relaxed the states that are stable or nearly so in a larger supercell, of 224 atoms whose images lie 14.7 Å apart, and corrected them likewise. That changed their energies by 0.00 eV at +1, −0.05 eV at 0 and −0.01 eV at −1. HSE06 wasn't run in that cell, and its energies at those charges are given the same changes.", "As the Fermi level rises through the gap, the defect's charge goes from +1 to −1. (+1/−1) lies 4.83 eV above the valence-band top and 1.35 eV below the conduction-band bottom. It takes more than one electron at once (negative U), and there the charge 0 lies 1.14 eV higher.", "Counting from the valence-band top, the study from r²SCAN's energies, in the same gap, has (+1/−1) at 4.82 eV.", "At a charge of +1, it has 4 O at 1.51 to 1.56 Å, where Si had 4 O at 1.60 to 1.65 Å. At a charge of −1, it has 3 O at 1.60 to 1.70 Å, where Si had 4 O at 1.60 to 1.65 Å (of which 1 O is now 2.74 Å away), and one O atom has moved 1.2 Å away from the defect's site.", "The defect's own relaxation in HSE06 gained 0.01 eV at +1, 0.01 eV at 0 and 0.03 eV at −1.", "The levels on the other site are only for information, and are from r²SCAN's energies in the first supercell, counted from HSE06's valence-band top. On Si1 it costs 1.21 eV more in mid-gap, and has (+1/0) at 5.30 eV; (0/−1) unsettled at 5.40 eV.", "HSE06 often makes so wide a gap too narrow, by a few tenths of an eV or, in the widest, by over 2 eV, so levels may lie further from one edge or both than is given, and one just inside the true gap may be missed."]}, "run_times": {"this_property": ["Our DFT code, r²SCAN single point (28 atoms, 48 k-points): 16 s on 4 vCPUs (Intel Xeon 6975P-C).", "Our DFT code, HSE06 single point with band energies (28 atoms, 18 k-points, bands at 2 k-points): 70 s on 16 vCPUs (AMD EPYC).", "Our DFT code, r²SCAN single point with band energies (28 atoms, 75 k-points, bands at 4 k-points): 17 s on 4 vCPUs (AMD EPYC).", "Our DFT code, r²SCAN DFPT Γ-point phonons, permittivity and Born charges with their ground state (28 atoms, 48 k-points, further k-points of its own for the field's response): 5 s on one H100 GPU.", "pydefect, finite-size charge corrections, 33 runs: 2 to 3 s each on 4 vCPUs, summing to 71 s.", "Its runs, timed or not, include those on the perfect crystal, and the semilocal search for the defect's structures."]}}